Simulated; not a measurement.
{"formula": "YVO2(SeO3)2", "space_group": "Aem2", "property": "spin–orbit splittings at the band edges", "method": {"name": "r²SCAN with spin–orbit coupling", "program": "dft", "known_error": "In our tests on 11 semiconductors with no atom heavier than tellurium, r²SCAN's split-off energies were typically 5% under the measured ones (in Carrier and Wei, arXiv:cond-mat/0403409), while its gaps are usually too narrow, and its spin splittings have had only one test against measurement (Sakano et al., arXiv:1205.3005)."}, "notes": ["The bands, and so the gap, were made self-consistent with spin–orbit coupling, with no atom moved.", "Coordinates of k are in the reciprocal axes of the conventional cell.", "The remaining notes are on the crystal's structure and ground state.", "The gap in r²SCAN is typically 20 to 30% too narrow, by our tests."], "values": {"r²SCAN_gap_without_the_coupling_eV": 1.47, "r²SCAN_gap_with_the_coupling_eV": 1.47, "valence_top_at": "Γ", "conduction_bottom_at": "zone-boundary point k = (0, 0, 1)", "valence_spin_splitting_meV": 0, "valence_spin_splitting_coefficient_α_eV_Å": "under 0.05", "conduction_spin_splitting_meV": 0, "conduction_spin_splitting_coefficient_α_eV_Å": "under 0.05"}, "measured": ["Measured: band gap 2.7 eV (powder, UV-vis diffuse reflectance)."], "structure": {"cell": {"a": 10.58, "b": 7.255, "c": 8.055}, "sites": [["Y", "4a", 0, 0, 0], ["V", "4b", 0.5, 0, 0.0095], ["Se", "4c", 0.2021, 0.25, 0.311], ["Se", "4c", 0.2738, 0.25, 0.8523], ["O", "4b", 0.5, 0, 0.2079], ["O", "4c", 0.1229, 0.25, 0.9269], ["O", "4c", 0.1375, 0.25, 0.5093], ["O", "4c", 0.4664, 0.25, 0.4711], ["O", "8d", 0.1122, 0.0697, 0.2433], ["O", "8d", 0.3242, 0.0626, 0.9665]], "relaxed_in": "r²SCAN", "starting_structure": "a measured one from the Crystallography Open Database"}, "ground_state": {"method": "r²SCAN", "program": "dft", "energy_above_hull_meV_per_atom": 14, "magnetic_order": "none"}, "notes_on_the_results": {"notes": ["Without the coupling, neither edge is a threefold level that lies clear of the other bands, so no split-off energy is given.", "Spins at the valence edge: the band's two branches lie within 1 meV of each other. Near Γ they have no splitting that is linear in k, or one with a coefficient under 0.05 eV Å.", "Spins at the conduction edge: the band's two branches lie within 1 meV of each other. Near the zone-boundary point k = (0, 0, 1) they have no splitting that is linear in k, or one with a coefficient under 0.05 eV Å."]}, "run_times": {"this_property": ["r²SCAN+SOC single point with band energies (24 atoms, 48 k-points, with a search for the band edges over many further k-points): 53 s on 16 vCPUs (AMD EPYC)."]}}